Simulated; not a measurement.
{"formula": "Y2Se3", "space_group": "Fddd", "property": "Seebeck coefficient against doping and temperature", "of": {"carriers": "holes"}, "method": {"name": "Boltzmann equation at a constant relaxation time, on r²SCAN's bands with spin–orbit coupling and without rVV10", "program": "The DFT code and BoltzTraP2 26.3.1", "known_error": "In our only tests with gaps over 1 eV in r²SCAN, on three oxides and TiCoSb, whose gaps reach 2.2 eV, it fell short of all 14 measured coefficients, typically by a third. Our checks add no k-points between the lines that a note describes, so a value can occasionally be off by several times what they show, above all where many bands cross near an edge, as in a supercell."}, "notes": ["Each mass is that of one parabolic band with as many holes and the same conductivity or Seebeck coefficient.", "The values without an axis are for grains of all orientations side by side.", "While one sign of carrier conducts, the coefficient depends on how the relaxation time changes with energy, and not on its length. The second set of values has scattering in proportion to the density of states, which in doped crystals missed measurements by more, nearly always falling short, and sometimes had the wrong sign.", "The highest power factor is sought among the dopings of 10¹⁷ to 10²¹ per cm³ that give the coefficient the carriers' own sign, and leave the Fermi level within 0.5 eV of the gap.", "Doping only moves the Fermi level in the static crystal's bands, which is crude at 10²¹ per cm³. Phonon drag and polarons are left out, and whether the crystal can be so doped or so heated isn't calculated.", "The remaining notes are on the crystal's structure and ground state.", "The gap in r²SCAN+rVV10 is typically 20 to 30% too narrow, by our tests."], "values": {"net_doping_per_cm3": [1e+18, 1e+19, 1e+20, 1e+21], "seebeck_coefficient_microvolt_per_K": {"300 K": [496, 301, 127, 30], "600 K": [589, 392, 203, 63], "900 K": [644, 447, 254, 94]}, "seebeck_coefficient_with_scattering_by_density_of_states_microvolt_per_K": {"300 K": [436, 245, 84, -1], "600 K": [529, 332, 146, 8], "900 K": [580, 383, 190, 27]}, "seebeck_coefficient_by_axis_microvolt_per_K": {"a": {"300 K": [493, 298, 127, 34], "600 K": [590, 392, 204, 67], "900 K": [647, 449, 256, 97]}, "b": {"300 K": [496, 300, 126, 35], "600 K": [590, 393, 204, 70], "900 K": [648, 451, 258, 101]}, "c": {"300 K": [501, 305, 128, 21], "600 K": [588, 390, 199, 51], "900 K": [638, 440, 245, 81]}}, "conductivity_over_relaxation_time_1e18_per_ohm_m_s": {"300 K": [0.038, 0.38, 3.6, 24], "600 K": [0.034, 0.34, 3.2, 22], "900 K": [0.029, 0.29, 2.8, 20]}, "conductivity_over_relaxation_time_by_axis_1e18_per_ohm_m_s": {"a": {"300 K": [0.038, 0.38, 3.5, 25], "600 K": [0.033, 0.33, 3.2, 23], "900 K": [0.029, 0.29, 2.8, 21]}, "b": {"300 K": [0.04, 0.4, 3.8, 26], "600 K": [0.036, 0.36, 3.4, 25], "900 K": [0.031, 0.31, 3.0, 23]}, "c": {"300 K": [0.036, 0.36, 3.5, 21], "600 K": [0.033, 0.33, 3.2, 20], "900 K": [0.028, 0.28, 2.6, 18]}}, "undoped_seebeck_coefficient_microvolt_per_K": {"900 K": -357}, "undoped_seebeck_coefficient_with_scattering_by_density_of_states_microvolt_per_K": {"900 K": -372}, "undoped_seebeck_coefficient_by_axis_microvolt_per_K": {"a": {"900 K": -385}, "b": {"900 K": -369}, "c": {"900 K": -309}}, "undoped_conductivity_over_relaxation_time_1e18_per_ohm_m_s": {"900 K": 0.00064}, "undoped_conductivity_over_relaxation_time_by_axis_1e18_per_ohm_m_s": {"a": {"900 K": 0.00066}, "b": {"900 K": 0.0007}, "c": {"900 K": 0.00057}}, "undoped_carriers_of_each_sign_per_cm3": {"900 K": 7300000000000000.0}, "fermi_level_below_the_valence_band_top_eV": {"300 K": [-0.08, -0.02, 0.07, 0.29], "600 K": [-0.22, -0.1, 0.03, 0.27], "900 K": [-0.39, -0.21, -0.02, 0.24]}, "conductivity_mass_in_electron_masses": {"300 K": [0.74, 0.74, 0.78, 1.2], "600 K": [0.83, 0.83, 0.87, 1.3], "900 K": [0.96, 0.97, 1.0, 1.4]}, "seebeck_mass_in_electron_masses": {"300 K": [1.0, 1.0, 1.0, 1.0], "600 K": [1.1, 1.1, 1.1, 1.1], "900 K": [1.1, 1.1, 1.1, 1.1]}, "highest_power_factor_over_relaxation_time_1e10_W_per_m_K2_s": {"300 K": 5.9, "600 K": 14, "900 K": 22}, "doping_at_that_power_factor_per_cm3": {"300 K": 9e+19, "600 K": 2e+20, "900 K": 3e+20}, "seebeck_coefficient_at_that_power_factor_microvolt_per_K": {"300 K": 135, "600 K": 152, "900 K": 160}, "gap_of_these_bands_eV": 1.54}, "structure": {"origin_choice": 2, "cell": {"a": 8.176, "b": 11.46, "c": 24.404}, "sites": [["Y", "16g", 0.125, 0.125, 0.0409], ["Y", "16g", 0.125, 0.125, 0.3779], ["Se", "16e", 0.368, 0.125, 0.125], ["Se", "32h", 0.1178, 0.3729, 0.2063]], "relaxed_in": "r²SCAN+rVV10", "starting_structure": "a calculated one from the Materials Project"}, "ground_state": {"method": "r²SCAN+rVV10", "program": "dft", "energy_above_hull_meV_per_atom": 0, "magnetic_order": "none"}, "notes_on_the_results": {"notes": ["The bands have a gap of 1.54 eV, against a gap of 1.67 eV without spin–orbit coupling.", "The sums count the calculated bands' states within 1.2 eV of the band edges, with BoltzTraP2's limit on the Fermi function's argument (fd._FD_XMAX) set to 60. For the second set, our script finds the mean squared velocity at each energy in bins of 0.005 meV, on up to eight randomly shifted k-meshes.", "BoltzTraP2 interpolated the bands from 855 k-points that symmetry leaves distinct, and misses further points near the edges by about 1 meV. The crystal's lattice planes lie up to 12.2 Å apart, so each k-point near a band edge was put on a line of 16 across the zone, at right angles to those planes. As a check, the sums were repeated with lines of half as many, and with a Fourier series that is smoother from one line to the next, each time with other random shifts. That changes the given tables of Seebeck coefficients and conductivities by 2% or less, with a coefficient's size taken as at least 86 μV/K and at most 500.", "The undoped values hang on the gap, and the coefficient above all on the assumption that electrons and holes have the same relaxation time. At 900 K they hold only for a perfect crystal, since a real one's defects can outnumber so few carriers. At 300 and 600 K so few carriers cross the gap that they aren't given."]}, "run_times": {"this_property": ["r²SCAN single point (20 atoms, 25 k-points): 19 s on 4 vCPUs (AMD EPYC).", "r²SCAN single point (20 atoms, 96 k-points): 13 s on 16 vCPUs (AMD EPYC).", "r²SCAN single point with band energies (20 atoms, 25 k-points, bands at 33 k-points): 14 s on 16 vCPUs (AMD EPYC).", "r²SCAN single point with band energies (20 atoms, 25 k-points, bands at 8 k-points): 22 s on 4 vCPUs (AMD EPYC).", "r²SCAN+SOC single point with band energies, 3 runs (20 atoms, 25 k-points): from 43 s (bands at 26 k-points) to 2.6 min (bands at 124 k-points) on 16 vCPUs (AMD EPYC), summing to 5.7 min.", "r²SCAN+SOC single point with band energies, 5 runs (20 atoms, 25 k-points, bands at 127 k-points): 2.2 to 4.7 min each on 16 vCPUs (Intel Xeon), summing to 19 min.", "BoltzTraP2, band interpolation and Boltzmann transport, 3 runs (20 atoms, 16 bands): from 6 s (451 irreducible k-points) to 13 s (855 irreducible k-points) on 4 vCPUs (AMD EPYC), summing to 29 s.", "Together these used 6.7 vCPU-hours."]}}